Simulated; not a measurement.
{"series": "on hydroxylated monoclinic ZrO₂(-111), with 4.5 bridging OH per nm²: AlL₃ binds at O–H and loses L as HL", "what_changes": "the ligand L", "about": "These values are gathered from the members' own records, and the series may have further members that aren't given here. A pair of members is compared in the methods that have both. The methods disagree on it if two put it in opposite orders, each by more than any stated margin, and it's otherwise too close to tell if one is within that margin. Signs are counted likewise. A percentage is null where the mean size is within the margin. Agreement between methods doesn't show that they're right.", "quantities": [{"quantity": "the largest rise on the whole way from the reactants to the products, any desorption included, in eV", "methods_and_checks": ["Plane-wave PAW DFT on slabs in VASP 6.6.1, with no zero-point terms. A learned potential proposed the structures, r²SCAN+rVV10 converged them, and any other method is a single point on those. This sort of step missed our check against measurements. Against 4 measured apparent activation energies, of silanes with silica's OH and of water with Al–CH₃, with zero-point terms added, r²SCAN+rVV10 was off by 0.27 eV on average (31% of their mean size), and too low in 2. On the same structures the error was 0.26 eV (30%) in HSE06-D3(BJ), 0.28 eV (33%) in rev-vdW-DF2, 0.48 eV (56%) in RPBE. Of 5 differences over 0.3 eV between those cases, r²SCAN+rVV10 had the right sign in 3, and was off by 0.45 eV (55%) on average. One reference was measured in supercritical CO₂, and one is our slope through two measured rates. No barrier of a metal precursor, or on a nitride, was checked. As a rough test of energies, one molecule's ligand exchanges in r²SCAN+rVV10 released this share of a whole cycle's measured heat, which includes the film's condensation: 72% for Al₂O₃. These checks, and any counts of repeated searches, are from calculations in our DFT code, another code. On our DFT code's structures for 81 cases, VASP's barriers and energies differed from that code's by a mean 0.016 eV in r²SCAN+rVV10 (1.4% of their mean size), by 0.009 eV or less in HSE06-D3(BJ) and RPBE (under 1%), and by 0.031 eV in rev-vdW-DF2 (3%). In the 38 quickest of 64 cases that were repeated whole, r²SCAN+rVV10's values differed by a median 0.013 eV (1%). But three of those searches ended with another path or site, and had values up to fourfold, or 1.5 eV, apart. RPBE has no dispersion term, so can put a state that dispersion binds, as it does a large adsorbed molecule, far too high. The methods' agreement is therefore also counted without it."], "members": [{"member": "Cl (monomer)", "note": "No saddle was found.", "r²SCAN+rVV10": 1.56, "HSE06-D3(BJ)": 1.6, "rev-vdW-DF2": 1.41, "RPBE": 0.93}, {"member": "Et (monomer)", "r²SCAN+rVV10": 0.53, "HSE06-D3(BJ)": 0.54, "rev-vdW-DF2": 0.57, "RPBE": 0.8}], "agreement": {"margin": 0.03, "all methods but RPBE": {"on_each_member's_sign": {"agree": 2, "disagree": 0}, "on_each_pair's_order": {"agree": 1, "disagree": 0}}, "all methods": {"on_each_member's_sign": {"agree": 2, "disagree": 0}, "on_each_pair's_order": {"agree": 1, "disagree": 0}}, "HSE06-D3(BJ) against r²SCAN+rVV10": {"on_each_member's_sign": {"agree": 2, "disagree": 0}, "on_each_pair's_order": {"agree": 1, "disagree": 0}, "mean_difference": 0.025, "mean_absolute_difference_as_percent_of_the_mean_size": 2.4, "mean_absolute_difference_in_changes_between_members_as_percent_of_their_mean_size": 2.9}, "rev-vdW-DF2 against r²SCAN+rVV10": {"on_each_member's_sign": {"agree": 2, "disagree": 0}, "on_each_pair's_order": {"agree": 1, "disagree": 0}, "mean_difference": -0.055, "mean_absolute_difference_as_percent_of_the_mean_size": 9.1, "mean_absolute_difference_in_changes_between_members_as_percent_of_their_mean_size": 18.4}, "RPBE against r²SCAN+rVV10": {"on_each_member's_sign": {"agree": 2, "disagree": 0}, "on_each_pair's_order": {"agree": 1, "disagree": 0}, "mean_difference": -0.18, "mean_absolute_difference_as_percent_of_the_mean_size": 43.1, "mean_absolute_difference_in_changes_between_members_as_percent_of_their_mean_size": 87.4}}}, {"quantity": "the adsorption energy, in eV", "methods_and_checks": ["Plane-wave PAW DFT on slabs in VASP 6.6.1, with no zero-point terms. A learned potential proposed the structures, r²SCAN+rVV10 converged them, and any other method is a single point on those. This sort of step missed our check against measurements. Against 4 measured apparent activation energies, of silanes with silica's OH and of water with Al–CH₃, with zero-point terms added, r²SCAN+rVV10 was off by 0.27 eV on average (31% of their mean size), and too low in 2. On the same structures the error was 0.26 eV (30%) in HSE06-D3(BJ), 0.28 eV (33%) in rev-vdW-DF2, 0.48 eV (56%) in RPBE. Of 5 differences over 0.3 eV between those cases, r²SCAN+rVV10 had the right sign in 3, and was off by 0.45 eV (55%) on average. One reference was measured in supercritical CO₂, and one is our slope through two measured rates. No barrier of a metal precursor, or on a nitride, was checked. As a rough test of energies, one molecule's ligand exchanges in r²SCAN+rVV10 released this share of a whole cycle's measured heat, which includes the film's condensation: 72% for Al₂O₃. These checks, and any counts of repeated searches, are from calculations in our DFT code, another code. On our DFT code's structures for 81 cases, VASP's barriers and energies differed from that code's by a mean 0.016 eV in r²SCAN+rVV10 (1.4% of their mean size), by 0.009 eV or less in HSE06-D3(BJ) and RPBE (under 1%), and by 0.031 eV in rev-vdW-DF2 (3%). In the 38 quickest of 64 cases that were repeated whole, r²SCAN+rVV10's values differed by a median 0.013 eV (1%). But three of those searches ended with another path or site, and had values up to fourfold, or 1.5 eV, apart. RPBE has no dispersion term, so can put a state that dispersion binds, as it does a large adsorbed molecule, far too high. The methods' agreement is therefore also counted without it."], "members": [{"member": "Cl (monomer)", "note": "In its adsorbed state a bond of the surface's own has already changed.", "r²SCAN+rVV10": -3.72, "HSE06-D3(BJ)": -4.04, "rev-vdW-DF2": -3.32, "RPBE": -2.04}, {"member": "Et (monomer)", "note": "In its adsorbed state a bond of the surface's own has already changed.", "r²SCAN+rVV10": -2.23, "HSE06-D3(BJ)": -2.4, "rev-vdW-DF2": -1.89, "RPBE": -0.4}], "agreement": {"margin": 0.03, "all methods but RPBE": {"on_each_member's_sign": {"agree": 2, "disagree": 0}, "on_each_pair's_order": {"agree": 1, "disagree": 0}}, "all methods": {"on_each_member's_sign": {"agree": 2, "disagree": 0}, "on_each_pair's_order": {"agree": 1, "disagree": 0}}, "HSE06-D3(BJ) against r²SCAN+rVV10": {"on_each_member's_sign": {"agree": 2, "disagree": 0}, "on_each_pair's_order": {"agree": 1, "disagree": 0}, "mean_difference": -0.245, "mean_absolute_difference_as_percent_of_the_mean_size": 8.2, "mean_absolute_difference_in_changes_between_members_as_percent_of_their_mean_size": 10.1}, "rev-vdW-DF2 against r²SCAN+rVV10": {"on_each_member's_sign": {"agree": 2, "disagree": 0}, "on_each_pair's_order": {"agree": 1, "disagree": 0}, "mean_difference": 0.37, "mean_absolute_difference_as_percent_of_the_mean_size": 12.4, "mean_absolute_difference_in_changes_between_members_as_percent_of_their_mean_size": 4.0}, "RPBE against r²SCAN+rVV10": {"on_each_member's_sign": {"agree": 2, "disagree": 0}, "on_each_pair's_order": {"agree": 1, "disagree": 0}, "mean_difference": 1.76, "mean_absolute_difference_as_percent_of_the_mean_size": 59.0, "mean_absolute_difference_in_changes_between_members_as_percent_of_their_mean_size": 10.1}}}, {"quantity": "the reaction energy, in eV", "methods_and_checks": ["Plane-wave PAW DFT on slabs in VASP 6.6.1, with no zero-point terms. A learned potential proposed the structures, r²SCAN+rVV10 converged them, and any other method is a single point on those. This sort of step missed our check against measurements. Against 4 measured apparent activation energies, of silanes with silica's OH and of water with Al–CH₃, with zero-point terms added, r²SCAN+rVV10 was off by 0.27 eV on average (31% of their mean size), and too low in 2. On the same structures the error was 0.26 eV (30%) in HSE06-D3(BJ), 0.28 eV (33%) in rev-vdW-DF2, 0.48 eV (56%) in RPBE. Of 5 differences over 0.3 eV between those cases, r²SCAN+rVV10 had the right sign in 3, and was off by 0.45 eV (55%) on average. One reference was measured in supercritical CO₂, and one is our slope through two measured rates. No barrier of a metal precursor, or on a nitride, was checked. As a rough test of energies, one molecule's ligand exchanges in r²SCAN+rVV10 released this share of a whole cycle's measured heat, which includes the film's condensation: 72% for Al₂O₃. These checks, and any counts of repeated searches, are from calculations in our DFT code, another code. On our DFT code's structures for 81 cases, VASP's barriers and energies differed from that code's by a mean 0.016 eV in r²SCAN+rVV10 (1.4% of their mean size), by 0.009 eV or less in HSE06-D3(BJ) and RPBE (under 1%), and by 0.031 eV in rev-vdW-DF2 (3%). In the 38 quickest of 64 cases that were repeated whole, r²SCAN+rVV10's values differed by a median 0.013 eV (1%). But three of those searches ended with another path or site, and had values up to fourfold, or 1.5 eV, apart. RPBE has no dispersion term, so can put a state that dispersion binds, as it does a large adsorbed molecule, far too high. The methods' agreement is therefore also counted without it."], "members": [{"member": "Cl (monomer)", "r²SCAN+rVV10": -2.16, "HSE06-D3(BJ)": -2.44, "rev-vdW-DF2": -1.91, "RPBE": -1.11}, {"member": "Et (monomer)", "r²SCAN+rVV10": -3.43, "HSE06-D3(BJ)": -3.61, "rev-vdW-DF2": -3.09, "RPBE": -2.12}], "agreement": {"margin": 0.03, "all methods but RPBE": {"on_each_member's_sign": {"agree": 2, "disagree": 0}, "on_each_pair's_order": {"agree": 1, "disagree": 0}}, "all methods": {"on_each_member's_sign": {"agree": 2, "disagree": 0}, "on_each_pair's_order": {"agree": 1, "disagree": 0}}, "HSE06-D3(BJ) against r²SCAN+rVV10": {"on_each_member's_sign": {"agree": 2, "disagree": 0}, "on_each_pair's_order": {"agree": 1, "disagree": 0}, "mean_difference": -0.23, "mean_absolute_difference_as_percent_of_the_mean_size": 8.2, "mean_absolute_difference_in_changes_between_members_as_percent_of_their_mean_size": 7.9}, "rev-vdW-DF2 against r²SCAN+rVV10": {"on_each_member's_sign": {"agree": 2, "disagree": 0}, "on_each_pair's_order": {"agree": 1, "disagree": 0}, "mean_difference": 0.295, "mean_absolute_difference_as_percent_of_the_mean_size": 10.6, "mean_absolute_difference_in_changes_between_members_as_percent_of_their_mean_size": 7.1}, "RPBE against r²SCAN+rVV10": {"on_each_member's_sign": {"agree": 2, "disagree": 0}, "on_each_pair's_order": {"agree": 1, "disagree": 0}, "mean_difference": 1.18, "mean_absolute_difference_as_percent_of_the_mean_size": 42.2, "mean_absolute_difference_in_changes_between_members_as_percent_of_their_mean_size": 20.5}}}]}